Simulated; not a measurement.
{"formula": "C20H20F6O4PS12", "space_group": "P-1", "property": "Bader charges", "method": {"name": "r²SCAN+rVV10, with Bader's analysis of the density", "program": "our DFT code", "known_error": "In our tests on over 100 crystals, our DFT code's and VASP's mean charges of an element differed by 0.01 e in the median, and by about 0.3 e at most, in perchlorates, where our DFT code's match a calculation with all the electrons."}, "notes": ["Sites are numbered by element in the order of the structure's list, and are given only where an element's atoms differ by 0.05 e or more.", "A Bader charge is not an oxidation state: in a salt it's usually smaller, and in an alloy it also counts how the atoms share the space.", "Our own script averages the atoms' charges, and gives any maximum of the density on a bond between two like atoms of a non-metal or metalloid to those atoms.", "Electrons between the atoms, as in an electride, count as an atom's unless the density has a maximum there."], "caution": "The crystal's structure or ground state is in some doubt; see the notes after the results.", "values": {"mean_charges_e": {"C": 0.05, "H": 0.09, "P": 3.99, "O": -1.1, "S": 0.22, "F": -0.83}, "charges_of_unlike_sites_e": {"C1": 0.44, "C2": 0.46, "C3": -0.09, "C4": -0.31, "C5": -0.09, "C6": -0.29, "C7": 0.52, "C8": 0.45, "C9": -0.31, "C10": -0.32, "H1": 0.06, "H2": 0.13, "H3": 0.09, "H4": 0.09, "H5": 0.07, "H6": 0.1, "H7": 0.04, "H8": 0.1, "H9": 0.1, "H10": 0.09, "S1": 0.17, "S2": 0.21, "S3": 0.16, "S4": 0.31, "S5": 0.33, "S6": 0.17}, "mean_basin_volumes_Å3": {"C": 8.7, "H": 5.8, "P": 2.2, "O": 13.2, "S": 23.0, "F": 15.1}}, "structure": {"cell": {"a": 5.662, "b": 8.867, "c": 15.851, "alpha": 101.98, "beta": 97.56, "gamma": 106.81}, "sites": [["C", "2i", 0.2915, 0.6058, 0.093], ["C", "2i", 0.3202, 0.4289, 0.1796], ["C", "2i", 0.3444, 0.9613, 0.2574], ["C", "2i", 0.3751, 0.369, 0.6416], ["C", "2i", 0.3702, 0.9733, 0.7257], ["C", "2i", 0.3938, 0.527, 0.3569], ["C", "2i", 0.3991, 0.5342, 0.8206], ["C", "2i", 0.4292, 0.3431, 0.903], ["C", "2i", 0.496, 0.162, 0.4158], ["C", "2i", 0.4956, 0.2539, 0.4964], ["H", "2i", 0.1919, 0.5007, 0.0369], ["H", "2i", 0.2209, 0.3244, 0.1229], ["H", "2i", 0.2174, 0.7045, 0.0877], ["H", "2i", 0.2568, 1.0273, 0.2194], ["H", "2i", 0.2852, 0.0572, 0.7028], ["H", "2i", 0.274, 0.8313, 0.225], ["H", "2i", 0.3289, 0.2356, 0.8483], ["H", "2i", 0.3489, 0.6452, 0.8261], ["H", "2i", 0.3037, 0.9475, 0.7845], ["H", "2i", 0.384, 0.3167, 0.964], ["P", "1a", 0, 0, 0], ["O", "2i", 0.2405, 0.5629, 0.1732], ["O", "2i", 0.3359, 0.4743, 0.892], ["S", "2i", 0.1854, 0.3856, 0.718], ["S", "2i", 0.2249, 0.3553, 0.2714], ["S", "2i", 0.2527, 0.9811, 0.3636], ["S", "2i", 0.246, 0.2016, 0.5499], ["S", "2i", 0.2521, 0.5748, 0.4453], ["S", "2i", 0.2632, 0.7819, 0.6405], ["F", "2i", 0.0271, 0.8274, 0.0099], ["F", "2i", 0.0714, 0.967, 0.9034], ["F", "2i", 0.2945, 0.0903, 0.0451]], "relaxed_in": "r²SCAN+rVV10", "starting_structure": "a measured one from the Crystallography Open Database"}, "ground_state": {"method": "r²SCAN+rVV10", "program": "our DFT code", "energy_above_hull_meV_per_atom": 219, "magnetic_order": "none"}, "notes_on_the_results": {"notes": ["The basins leave out 2% of the cell, where the density is under 0.001 electrons per bohr³.", "The remaining notes are on the crystal's structure and ground state.", "Its volume ends 5% smaller than in the measured structure from which it began. The calculation leaves out thermal and zero-point expansion.", "The ground state's Fermi level lies about 0.6 eV above a gap of about 0.7 eV, with 3 electrons between them for every 63 atoms, and about 0.2 eV below a gap of about 1.8 eV, with 1 hole between them for every 63 atoms. A functional without exact exchange, or a high symmetry, can spread out a carrier that the real crystal traps."]}, "run_times": {"this_property": ["Our DFT code, r²SCAN+rVV10 single point with Bader charges (63 atoms, 144 k-points): 2.5 min on 16 vCPUs (Intel Xeon)."]}}